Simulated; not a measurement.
{"step": "N2O* → N2* + O*", "covered_by": "CH2CHCH2*, 3 in the cell, or 2.7 a nm²", "face": "Mo(110)", "about": "Part of a network of reactions for the thermal atomic layer deposition of Mo on itself. The slab was cut from the crystal at rev-vdW-DF2's lattice (a = 3.149 Å), and is 6.7 Å thick, with its lowest 50% of atoms held. In rev-vdW-DF2's tests of this slab with Cl, CO and an adatom, a finer k-mesh than the energies' moved an energy of adsorption by up to 0.03 eV (1.5%), a wider cell (where the site was the same) by 0.02 eV (0.8%), and more held layers by 0.02 eV (0.9%), where the percentages are of those energies' mean size. ", "method": "Plane-wave PAW DFT in our DFT code. rev-vdW-DF2 made the structures and vibrations, from starts that learned potentials proposed, and r²SCAN+rVV10, optB88-vdW and RPBE are single points on those structures. optB88-vdW is close kin to rev-vdW-DF2, so their agreement shows little. RPBE has no dispersion, so it binds large fragments too weakly, to the slab and to each other. A star marks what is adsorbed. Energies are electronic, with no zero-point energy unless they say so. PET-MAD ran with D3 dispersion. The slab is Mo64, with its lowest 32 atoms held, in a cell of 1.12 nm² by 22.5 Å, with a dipole correction. Its k-mesh is 2×2 shifted for structures and 3×3 for energies, which are extrapolated from a Gaussian smearing of 0.2 eV. Each energy had a search for lower electronic states. rev-vdW-DF2's also tested for a magnet, and the other methods have spin only where it found one. In a bond or a structure the slab's atoms are marked (s) and the layer's (l), and z is from the slab's highest atom under the layer alone. Atoms count as bonded within 1.22 times the sum of their covalent radii plus 0.1 Å, and hollows of different stacking aren't told apart. Wavenumbers are with the slab held still, so by the reduced mass the stretch of a bond to one of its atoms is too low, by up to about half where that atom is much the lighter. The layer is held still too, so the stretch of a heavy atom's bond to one of its light atoms can be several times too low. The layer's copies are spectators, and whatever the equation names is added to them. Every structure has that same count, which stay whole on the slab but are arranged anew, and its energy is taken against the layer alone, as its own search arranged it, which needn't be the lowest way. What is added can squeeze the spectators into the rest of a small cell, which can cost more than on a wide face at this coverage. Only a metal atom that is added, bare or in a complex, may bond to spectators, and not if one of its ligands is their like. Any other bond to one counts as another species, and so as another step. Whether such a layer would form, or last at a process's temperature, isn't tested here. Each reactant and product is at its lowest found, in a cell of its own with the whole layer. But N2O* was sought by landing the free molecule, so a lower form may lie behind a barrier. A path may pass through such a form, and the values still count from the given one.", "the_layer_alone_in_rev-vdW-DF2": {"copies_by_their_bonds": {"C to 1 Mo; C to 2 Mo; C to 3 Mo; H to 1 Mo (×2)": 2, "C to 1 Mo; C to 3 Mo (×2); H to 1 Mo (×2)": 1}}, "search": "The learned potential PET-MAD began 18 scans and 40 guesses with the bonds half made, tried tops in 80 further arrangements of the spectators, and refined the lowest. Another search began from a low pose of N2O* that DFT had relaxed. DFT tried only the lowest few paths, and a lower one may exist. Moves between sites, of the spectators too, are taken to be faster than the step.", "known_errors": ["Against 15 barriers of small molecules on Ru, Rh, Ir and NiAl, derived from measurements (three are those of functionals that match molecular beams, one of them RPBE), the mean absolute error was 0.41 eV (46% of the mean size) in rev-vdW-DF2, 0.50 (55%) in r²SCAN+rVV10, 0.35 (39%) in optB88-vdW and 0.16 (18%) in RPBE. On average rev-vdW-DF2 put the 7 from the gas 0.56 eV (77%) too low, the 5 splittings on the surface 0.29 eV (31%) too low and the 3 recombinations 0.28 eV (22%) too high. In rev-vdW-DF2, 29 differences between them of over 0.2 eV (0.87 on average) were 58% off, and 86% had the right sign. So rev-vdW-DF2 missed our pass mark (0.2 eV and 25%, with differences under 50% off and 85% right in sign). RPBE met it. Trends between faces are barely tested. No measured case had a halogen, a precursor or a large ligand, or was on Mo or a silicide.", "That check is of clean faces. Among spectators only two values were checked, water's binding among O on Ru and CO's barrier to burning among O on Rh (with 0.44 of a layer, against the measured 0.5), and the mean absolute error was 0.18 eV (20% of the mean size) in rev-vdW-DF2, 0.33 (37%) in r²SCAN+rVV10, 0.18 (21%) in optB88-vdW and 0.27 (30%) in RPBE. These are too few for a pass.", "A lower arrangement may exist. A fragment that is no step's reactant has seldom had such a start.", "Of 161 random states and tops on covered faces, a search twice as long from another seed found one lower by over 0.1 eV for 29 (18%), by 1.12 eV at most, and only a higher one for 25. It found one for 1 of the 2 that had none.", "In 14 random cases with no spin in the narrower cells, VASP's r²SCAN+rVV10 gave the saddles' heights over their two ends within 0.008 eV of this program's on average (1.0% of their mean size), and 0.04 eV at worst."], "outcome": "The top is a saddle that was converged on DFT's forces, with a negative curvature along its mode. DFT relaxations from its two sides gave the structures before and after it. Those could stop at 0.05 eV/Å, so either may be a shelf and no true minimum.", "top_above_the_reactants_eV": {"covered": {"rev-vdW-DF2": 0.0, "r²SCAN+rVV10": 0.01, "optB88-vdW": 0.0, "RPBE": 0.0, "range": "0.01 eV, of values near zero (0.01 eV without RPBE)"}}, "top_above_the_free_molecule_eV": {"covered": {"rev-vdW-DF2": -3.17, "r²SCAN+rVV10": -3.44, "optB88-vdW": -3.24, "RPBE": -1.97, "range": "1.47 eV, 50% of their mean size (0.27 eV without RPBE)", "signs": "agree"}}, "top_above_the_products_eV": {"covered": {"rev-vdW-DF2": 3.05, "r²SCAN+rVV10": 3.3, "optB88-vdW": 3.04, "RPBE": 3.02, "range": "0.28 eV, 9% of their mean size (0.26 eV without RPBE)"}}, "reaction_energy_eV": {"covered": {"rev-vdW-DF2": -3.05, "r²SCAN+rVV10": -3.29, "optB88-vdW": -3.04, "RPBE": -3.02, "range": "0.27 eV, 9% of their mean size (0.25 eV without RPBE)", "signs": "agree"}}, "entrance": "PET-MAD pressed the molecule through the layer onto the slab and lifted it off in several ways, and DFT relaxed only the highest point of the lowest one or two, with the height of its centre held and springs that keep its bonds from stretching far, which can raise it. A point whose layer then moved by over 0.8 Å is passed over, so the easiest way in may be lower. It lay 4.8 Å from the slab, and at -0.14 eV against the free molecule in rev-vdW-DF2. So no clear barrier over the gas was seen, but the potential may hide one further in.", "rates": {"about": "By transition-state theory, at kT/h over the highest in free energy of the top and the two sides, with no tunnelling, diffusion or count of equivalent paths. Where two fragments meet, a constant is per site, and is to be multiplied by both coverages. The adsorbate's atoms vibrate harmonically on a rigid slab, with imaginary modes and those under 50 cm⁻¹ raised to that, which understates the entropy of what is loosely bound. They leave out the layer's own vibrations and the entropy of its arrangements.", "°C": [200, 300, 400], "forward": {"rev-vdW-DF2_zero_point_change_to_the_top_eV": -0.01, "rev-vdW-DF2_prefactor_over_the_top_at_300_°C_per_s": "4.8e+12", "log10_rate_constant_per_s": {"rev-vdW-DF2": [12.8, 12.8, 12.8], "r²SCAN+rVV10": [12.7, 12.7, 12.8], "optB88-vdW": [12.8, 12.8, 12.8], "RPBE": [12.8, 12.8, 12.8], "range": [0.1, 0.1, 0.0], "range_without_RPBE": [0.1, 0.1, 0.0]}}, "backward": {"rev-vdW-DF2_zero_point_change_to_the_top_eV": 0.01, "rev-vdW-DF2_prefactor_over_the_top_at_300_°C_per_s": "4.6e+12", "log10_rate_constant_per_s": {"rev-vdW-DF2": [-19.9, -14.2, -10.2], "r²SCAN+rVV10": [-22.6, -16.4, -12.1], "optB88-vdW": [-19.8, -14.1, -10.1], "RPBE": [-19.6, -13.9, -10.0], "range": [3.0, 2.5, 2.1], "range_without_RPBE": [2.8, 2.3, 2.0]}}, "from_the_gas": {"about": "Of an ideal gas that is trapped at every collision, and then either leaves or takes this step, on 15 sites a nm². It assumes a free way to where the path begins, which may be a ready hole in the layer, so the real chance may be orders of magnitude lower.", "collisions_per_site_and_s_at_10_Pa": [12000.0, 11000.0, 10000.0], "log10_chance_per_collision_if_the_way_in_is_free": {"rev-vdW-DF2": [0.0, 0.0, 0.0], "r²SCAN+rVV10": [0.0, 0.0, 0.0], "optB88-vdW": [0.0, 0.0, 0.0], "RPBE": [0.0, 0.0, 0.0], "range": [0.0, 0.0, 0.0], "range_without_RPBE": [0.0, 0.0, 0.0]}}}, "in_rev-vdW-DF2": {"apart": {"N2O*": "N to 3 Mo; N to 1 Mo; O to 2 Mo", "N2*": "N to 3 Mo (×2)", "O*": "O to 3 Mo"}, "along_the_path": {"before": {"eV_against_the_top_on_the_structures_mesh": 0.0, "parting_N2–O3_Å": 1.57, "bonded": "N to 3 Mo; N to 1 Mo; O to 2 Mo"}, "top": {"eV_against_the_top_on_the_structures_mesh": 0.0, "parting_N2–O3_Å": 1.6, "bonded": "N to 3 Mo; N to 1 Mo; O to 2 Mo"}, "after": {"eV_against_the_top_on_the_structures_mesh": -1.61, "parting_N2–O3_Å": 2.99, "bonded": "N to 3 Mo; N to 1 Mo; O to 3 Mo"}}, "at_the_top": {"bonds_to_the_slab_Å": {"N1–Mo(s)": [2.05, 2.09, 2.18], "N2–Mo(s)": [2.24], "O3–Mo(s)": [2.01, 2.29]}, "own_bonds_Å": {"N1–N2": 1.32, "N2–O3": 1.6}, "bader_charge_e": -1.74, "bader_charges_e": {"N1": -0.81, "N2": -0.17, "O3": -0.77}, "work_function_eV": {"the_layer_alone": 3.64, "with_it": 3.89}, "wavenumbers_cm-1": "91i 219 256 319 382 444 511 668 1098", "to_the_nearest_spectators_Å": ["N2–H(l) 2.43", "N1–H(l) 2.45", "O3–C(l) 3.08"], "structure_Å": "N1 0.00 0.00 1.21; N2 1.12 -0.12 1.90; O3 1.41 -1.67 1.62; Mo(s) -0.21 -1.69 0.00; Mo(s) -1.25 0.99 -0.08; Mo(s) 1.55 0.83 -0.08; Mo(s) 2.53 -1.79 -0.05; H(l) 2.05 2.07 2.37; H(l) -2.15 -0.01 2.38; C(l) -0.75 -3.85 1.87"}}, "notes": ["On the clean face's lowest proposed path DFT found no saddle, as it only falls towards the products, so there is no top to compare."], "doubts": ["Some of these results are doubtful; see the notes after them."], "notes_on_the_results": {"doubts": ["In rev-vdW-DF2 3 of 6 starts of N2O* didn't stay as they were. The lowest of those became N2* + O*, 1.66 eV below the given state, which may be short-lived.", "On PET-MAD 13 of 56 starts of N2O* broke up, so it may split where it reaches the slab, as most of those starts put it in a ready hole in the layer. Its state is only the lowest that stayed whole."]}, "run_times": ["a search for a fragment's layers with the learned potential PET-MAD (128 atoms): 2,305 s on 16 vCPUs (AMD EPYC).", "anneals by molecular dynamics, and relaxations with a learned potential, and not DFT (88 atoms): 115 s on one shared H100.", "relaxations with a learned potential, and not DFT (88 atoms): 1 s on one shared H100.", "rev-vdW-DF2 relaxation of a slab in our DFT code, 4 runs (88 atoms): 65 to 91 s each on 16 vCPUs (AMD EPYC).", "rev-vdW-DF2 single point on a slab in our DFT code, with a search for lower electronic states, 4 runs (88 to 91 atoms): 32 to 454 s each on 16 vCPUs (AMD EPYC, Intel Xeon).", "a search for a fragment's poses with the learned potential PET-MAD (67 atoms): 565 s on 16 vCPUs (AMD EPYC).", "a search for a step's saddles with the learned potential PET-MAD, 3 runs (67 to 91 atoms): 918 to 2,114 s each on 16 vCPUs (AMD EPYC, Intel Xeon).", "a search for a fragment's poses among spectators with the learned potential PET-MAD (91 atoms): 1,338 s on 16 vCPUs (Intel Xeon).", "rev-vdW-DF2 search for a saddle and its ends in our DFT code, with the learned potential PET-MAD choosing the steps, 2 runs (91 atoms): 601 to 687 s each on 16 vCPUs (AMD EPYC, Intel Xeon).", "r²SCAN+rVV10 single point on a slab in our DFT code, with a search for lower electronic states, 2 runs (88 to 91 atoms): 117 to 206 s each on 16 vCPUs (AMD EPYC, Intel Xeon).", "optB88-vdW single point on a slab in our DFT code, with a search for lower electronic states, 2 runs (88 to 91 atoms): 44 to 76 s each on 16 vCPUs (AMD EPYC, Intel Xeon).", "RPBE single point on a slab in our DFT code, with a search for lower electronic states, 2 runs (88 to 91 atoms): 41 to 64 s each on 16 vCPUs (AMD EPYC).", "rev-vdW-DF2 force constants of an adsorbate by finite differences in our DFT code (91 atoms): 415 s on 16 vCPUs (Intel Xeon)."]}